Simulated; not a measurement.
{"formula": "Zr4MnN2", "space_group": "Cmcm", "property": "magnetic moments under pressure", "method": {"name": "r²SCAN, from cells of slightly less and more volume with the shape and atoms relaxed, at 0 K", "program": "dft", "known_error": "In our tests of r²SCAN on three strongly magnetic metals, the net moment's fall with pressure was within 12% of the measured one in two of them, but three times too small in YFe₂, and in 29 crystals whose d ln m/d ln V was 1 or more, another meta-GGA found no magnetic order in half, and typically differed by a factor of two in the rest."}, "notes": ["The remaining notes are on the crystal's structure and ground state.", "r²SCAN can give a metal moments that are too large, or that the real one lacks, and can choose the wrong order."], "values": {"log_moment_slope_with_log_volume": 1.67, "hydrostatic_bulk_modulus_GPa": 149}, "structure": {"cell": {"a": 3.319, "b": 11.178, "c": 11.697}, "sites": [["Zr", "4a", 0, 0, 0], ["Zr", "4c", 0, 0.4253, 0.25], ["Zr", "8f", 0, 0.2652, 0.6091], ["Mn", "4c", 0, 0.1078, 0.25], ["N", "8f", 0, 0.3659, 0.0586]], "relaxed_in": "r²SCAN", "starting_structure": "a calculated one from the Alexandria database"}, "ground_state": {"method": "r²SCAN", "program": "dft", "energy_above_hull_meV_per_atom": 61, "magnetic_order": "antiferromagnetic"}, "notes_on_the_results": {"notes": ["With 2% less and more volume (steps of 0.02 in ln V), and the shape and atoms relaxed, in the same magnetic order, the pressure changes by +3.14 and −2.84 GPa, which is a bulk modulus of 149 GPa. Each 1% of volume changes a by 0.32%, b by 0.33% and c by 0.35%.", "The integral of the spin density's size, which is 0.64 μB per atom, changes by −3.68% when squeezed and by +2.99% when stretched, so d ln m/d ln V is 1.67."]}, "run_times": {"this_property": ["r²SCAN relaxation in a fixed cell, 6 runs (14 atoms, 450 k-points, spin-polarised): from 1.9 min (3 steps) to 5.0 min (5 steps) on 16 vCPUs (Intel Xeon), summing to 18 min."]}}